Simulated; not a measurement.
{"formula": "SrB2C2", "space_group": "I4/mcm", "property": "quasiparticle band gap", "method": {"name": "G₀W₀ from r²SCAN, without phonons or spin–orbit coupling, but for the values that name the coupling", "program": "dft", "known_error": "In our tests on 44 semiconductors without heavy atoms, none an oxide, G₀W₀ from r²SCAN missed the measured band gap by 0.15 eV on average, and was more often too wide."}, "notes": ["For the gap with spin–orbit coupling, each band edge is moved as the coupling moves it in r²SCAN.", "The DFT code gives the quasiparticle levels, and our own scripts extrapolate them in plane waves and k-points and interpolate them onto a denser mesh of k-points.", "Coordinates of k are in the reciprocal axes of the conventional cell."], "values": {"band_gap_eV": 0.91, "gap_type": "indirect", "valence_top_at": "near k = (0.27, 0.25, 0)", "conduction_bottom_at": "zone-boundary point k = (0, 0, 1)", "least_direct_gap_eV": 1.46, "least_direct_gap_at": "zone-boundary point k = (0, 0, 1)", "numerical_error_eV": 0.06, "quasiparticle_weight_at_valence_top": 0.74, "quasiparticle_weight_at_conduction_bottom": 0.76, "gap_between_the_same_states_in_r²SCAN_eV": 0.56, "gap_between_the_same_states_with_bare_exchange_eV": 5.0, "band_gap_with_spin_orbit_eV": 0.91, "least_direct_gap_with_spin_orbit_eV": 1.46}, "structure": {"cell": {"a": 5.395, "c": 8.146}, "sites": [["Sr", "4a", 0, 0, 0.25], ["B", "8h", 0.1396, 0.6396, 0], ["C", "8h", 0.3416, 0.8416, 0]], "relaxed_in": "r²SCAN", "starting_structure": "a calculated one, made by putting other elements into a structure from the Materials Project or the Crystallography Open Database and relaxing it with the learned potential PET-OMat"}, "ground_state": {"method": "r²SCAN", "program": "dft", "energy_above_hull_meV_per_atom": 0, "band_gap_eV": 0.56, "magnetic_order": "none"}, "notes_on_the_results": {"notes": ["On 128 k-points, with the screening and the empty bands cut off at 100 eV, G₀W₀'s gap is an unconverged 0.77 eV. Extrapolating the mesh, from 64 and 128 points, changes that by −0.01 eV. Extrapolating the basis, by runs with harder PAW files and cutoffs of up to 400 eV on a coarser mesh, and by a remainder that is fitted to higher cutoffs in small cells, changes it by +0.16 eV. The numerical error is about ±0.06 eV, mostly from the basis.", "Spin–orbit coupling changes r²SCAN's gap by under 0.02 eV."]}, "run_times": {"this_property": ["G₀W₀@r²SCAN quasiparticle energies with their ground state, 6 runs (10 atoms): from 6 s (4 k-points, 293 bands, 100 eV screening cutoff) to 42 s (4 k-points, 2,177 bands, 400 eV screening cutoff) on 4 vCPUs, summing to 2.0 min.", "r²SCAN single point with band energies, 2 runs (10 atoms, 200 k-points): 4 s (bands at 5 k-points) and 7 s (bands at 19 k-points) on 4 vCPUs.", "r²SCAN+SOC single point with band energies (10 atoms, 5×5×5 k-mesh, with a search for the band edges over many further k-points): 5 s on 16 vCPUs (Intel Xeon).", "Together these used 10 vCPU-minutes."]}}